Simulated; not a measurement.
{"material": "amorphous SiO₂/largely crystalline HfO₂ with an oxide layer of 50% La and 50% Y", "family": "dipole layers between amorphous silica and largely crystalline hafnia", "design": {"dopant": "Y", "codopant": "La", "share": 50}, "added_cations_1e14_per_cm2": {"La": 3.63, "Y": 3.63}, "method": "Learned potentials made this structure. NEP89 quenched the two films, and PET-MAD relaxed them, and then, with every mass set to 25 u, melted the middle of the stack at 5000 K, held it at 3200 K for 4.5 ps, cooled it to 1400 K in 9 ps and then to 100 K, and relaxed it. r²SCAN at 500 eV (PAW, Γ point, dipole correction) then relaxed it for up to 12 steps, towards 0.12 eV/Å. Atoms tagged 0 stayed where the potentials put them, and those tagged 2 moved as one body. The undoped stacks' and crystalline oxides' values were calculated beforehand in the DFT code, with the same PAW files. A threshold shift is the vacuum step of a blank, which is the same stack with a layer of HfO₂, less this stack's.", "check_against_measurements": "This method missed its check: for six elements, differences between mean shifts were 0.32 V off, where 0.25 was allowed and predicting no change gives 0.44. That supports a large change's direction, and not its size. The other quantities are unchecked. Measured with Y alone, in other stacks: −0.14 V for 0.1 nm of its oxide, and −0.22 V for 0.7 nm (Zheng et al., IEEE Transactions on Electron Devices, 2022).", "limits": "There is no silicon channel, gate metal or fixed charge, and the layer was put at the interface by hand. The potentials have no explicit long-range electrostatics. PET-MAD's energies favour large dipoles more than r²SCAN's do, so it probably exaggerates differences between layers. The slab's free faces can set its gap. The melt's height is fixed by an assumed volume for each oxide, which the added thickness mostly repeats.", "note": "This is one small glass. Its step scatters from glass to glass by 0.6 to 1.2 V, depending on the layer, so only the mean of many is a prediction. A state's shares are as the DFT code divides it among the atoms, and another division would give other shares.", "zero_of_the_shifts": "The blank only adds HfO₂ to HfO₂, which should shift nothing, yet its vacuum step lies 0.26 ± 0.05 V from that of the stack with no layer, for an unknown cause. So the zero of these shifts is unsure by about that much, and those from the blank were mostly more negative than the measured ones.", "threshold_shift_of_all_cells_V": {"mean": -0.47, "standard_error": 0.073, "cells": 127, "mean_from_the_stack_with_no_layer": -0.209}, "r2SCAN": {"vacuum_step_hafnia_less_silica_eV": -0.734, "slab_gap_eV": 4.336, "highest_filled_state_shares": {"O": 0.96, "Si": 0.0, "Hf": 0.04, "Y": 0.0, "La": 0.0}, "lowest_empty_state_shares": {"O": 0.35, "Si": 0.03, "Hf": 0.12, "Y": 0.07, "La": 0.44}, "threshold_shift_V": -0.885, "largest_force_left_eV_per_angstrom": 0.103, "dopants": {"La": {"effective_coordination_number": 6.24, "oxygen_bond_angstrom": 2.494, "share_of_its_oxygens_on_Si": 0.59, "share_of_its_oxygens_on_Hf": 0.55}, "Y": {"effective_coordination_number": 4.92, "oxygen_bond_angstrom": 2.255, "share_of_its_oxygens_on_Si": 0.6, "share_of_its_oxygens_on_Hf": 0.45}}, "Si_O_Si_bridges": 38, "oxygens_on_one_Si": 20, "O_O_bonds": 0}, "structure_from_the_learned_potentials": {"cell_angstrom": [10.5, 10.5, 30.0], "elements": "O O O O O O Si Si O Si Si O Si Si O O O Si O O O O O Si O Si O O O O O O Si O O Si Si Si O Si O O O O Si O O O Si O O Si Si Si O Si O O O Si O Si O O O Si O O O Si O O O Hf O Hf O O Hf O O O O O Hf Hf O O O O O O Hf O Hf O O O O Hf O O O O O O Hf Hf Hf Hf O O Hf O O O Hf Hf O O O Hf O O O Hf Hf Hf O Hf O O O Hf Hf O O Hf O O O O O Hf Y O O Y O O La O La O La O Y O O O O Y O La", "tags": "01001011010111000000111110000110010111011001010100001110001000111111111121122112221212221211211211112221111212112222212221212222212112111211211111111111111111111111", "positions_angstrom": [[6.141, 8.973, 7.664], [10.498, 3.505, 12.336], [9.391, 1.949, 9.424], [10.166, 5.298, 6.618], [0.726, 7.774, 10.301], [6.963, 2.756, 8.776], [8.352, 3.201, 9.529], [1.418, 6.686, 13.725], [1.742, 6.793, 5.846], [4.464, 8.638, 10.766], [8.683, 5.002, 7.224], [6.004, 8.782, 11.313], [9.239, 4.522, 11.978], [2.571, 9.372, 13.184], [5.403, 3.307, 6.818], [3.148, 7.397, 8.023], [1.824, 9.548, 8.347], [3.17, 6.574, 6.618], [3.683, 3.306, 8.796], [4.172, 9.455, 9.413], [6.629, 6.223, 11.067], [4.948, 6.063, 14.846], [8.637, 7.944, 11.297], [3.734, 3.252, 10.475], [4.257, 7.04, 10.509], [0.199, 6.823, 6.368], [8.494, 9.266, 6.94], [4.538, 7.1, 5.889], [6.724, 8.22, 5.368], [9.005, 0.472, 11.5], [6.544, 2.823, 13.745], [7.877, 6.436, 7.002], [0.592, 8.653, 8.934], [2.236, 3.749, 10.942], [10.077, 9.801, 9.417], [9.03, 0.405, 9.92], [10.102, 7.222, 11.319], [7.101, 7.662, 11.785], [7.638, 0.006, 9.178], [3.495, 2.398, 16.673], [3.152, 6.086, 16.847], [3.407, 5.007, 6.869], [8.854, 4.558, 8.797], [9.926, 5.649, 11.041], [5.357, 8.448, 6.307], [7.048, 4.985, 15.887], [4.016, 9.436, 6.649], [4.184, 1.994, 11.342], [8.147, 7.855, 6.158], [7.968, 3.675, 6.538], [6.979, 1.038, 6.831], [7.304, 10.127, 7.651], [7.27, 1.582, 14.551], [5.252, 5.793, 10.266], [7.452, 8.774, 15.956], [4.506, 4.257, 7.785], [0.11, 7.644, 7.77], [5.345, 5.358, 8.698], [7.036, 7.438, 13.383], [3.329, 9.028, 8.097], [9.567, 7.525, 5.39], [6.842, 2.643, 7.166], [8.195, 3.625, 11.1], [8.889, 1.269, 14.361], [1.121, 9.995, 13.072], [0.214, 9.11, 17.961], [2.067, 2.515, 13.325], [2.566, 7.825, 13.819], [4.741, 4.472, 11.046], [1.644, 3.782, 12.442], [0.178, 7.346, 12.85], [6.168, 0.417, 14.374], [10.266, 3.503, 24.63], [3.252, 7.574, 18.141], [5.698, 7.118, 17.267], [10.264, 10.194, 23.104], [5.015, 9.076, 22.817], [7.229, 7.487, 19.869], [5.588, 6.487, 20.47], [5.014, 6.354, 22.618], [5.015, 3.824, 22.808], [6.762, 3.504, 24.627], [0.209, 2.373, 20.238], [8.514, 9.079, 22.811], [5.106, 10.116, 20.209], [6.764, 4.942, 23.098], [10.267, 6.31, 24.57], [10.262, 1.06, 24.581], [6.884, 9.95, 21.041], [1.514, 9.074, 22.813], [0.952, 10.473, 18.543], [3.344, 4.76, 20.948], [1.514, 7.602, 24.201], [3.202, 10.323, 20.91], [1.496, 3.988, 20.453], [8.515, 3.829, 22.815], [6.041, 3.551, 17.966], [1.902, 2.094, 16.487], [10.184, 4.787, 20.977], [5.013, 5.207, 16.688], [5.022, 1.103, 22.62], [8.514, 6.356, 22.615], [3.261, 8.75, 24.632], [8.24, 2.033, 18.53], [1.106, 7.791, 18.355], [1.119, 5.027, 18.774], [4.554, 3.561, 19.665], [1.514, 2.355, 24.206], [7.302, 8.128, 17.805], [5.014, 7.603, 24.204], [9.862, 3.554, 16.517], [8.93, 6.834, 17.439], [10.267, 4.94, 23.098], [3.265, 6.307, 24.573], [1.519, 6.351, 22.615], [10.263, 8.751, 24.628], [3.264, 10.188, 23.103], [8.019, 3.887, 17.22], [6.764, 6.31, 24.572], [6.765, 8.752, 24.63], [8.516, 1.108, 22.62], [1.442, 0.764, 20.385], [1.516, 3.822, 22.811], [9.94, 7.43, 20.585], [3.266, 3.501, 24.628], [3.265, 4.94, 23.098], [8.514, 7.606, 24.2], [5.016, 2.356, 24.202], [3.267, 1.059, 24.573], [8.724, 8.906, 20.632], [1.51, 1.102, 22.623], [4.711, 5.586, 18.96], [7.4, 2.003, 16.174], [6.765, 10.194, 23.105], [6.333, 1.379, 17.86], [10.24, 10.208, 21.015], [4.045, 3.331, 15.426], [8.515, 2.356, 24.207], [5.404, 1.629, 19.69], [3.622, 8.905, 16.922], [6.769, 1.061, 24.58], [2.756, 2.409, 20.064], [6.416, 4.657, 20.868], [9.97, 6.145, 19.148], [6.466, 5.057, 13.702], [4.532, 1.214, 16.951], [3.593, 10.237, 14.078], [10.422, 1.204, 12.843], [3.53, 3.582, 17.85], [10.406, 9.342, 16.391], [5.129, 8.59, 15.147], [8.57, 4.694, 18.961], [1.494, 4.552, 16.393], [6.259, 9.918, 18.419], [9.086, 7.517, 15.033], [1.904, 5.256, 13.114], [4.382, 1.731, 13.516], [9.16, 9.211, 18.644], [8.628, 5.149, 13.304], [4.453, 8.161, 19.812], [0.704, 6.394, 15.134], [8.636, 3.119, 20.496], [3.344, 9.16, 11.771], [10.097, 1.273, 16.707]]}, "structure_after_r2SCAN": {"cell_angstrom": [10.5, 10.5, 30.0], "elements": "O O O O O O Si Si O Si Si O Si Si O O O Si O O O O O Si O Si O O O O O O Si O O Si Si Si O Si O O O O Si O O O Si O O Si Si Si O Si O O O Si O Si O O O Si O O O Si O O O Hf O Hf O O Hf O O O O O Hf Hf O O O O O O Hf O Hf O O O O Hf O O O O O O Hf Hf Hf Hf O O Hf O O O Hf Hf O O O Hf O O O Hf Hf Hf O Hf O O O Hf Hf O O Hf O O O O O Hf Y O O Y O O La O La O La O Y O O O O Y O La", "tags": "01001011010111000000111110000110010111011001010100001110001000111111111121122112221212221211211211112221111212112222212221212222212112111211211111111111111111111111", "positions_angstrom": [[6.141, 8.973, 7.664], [10.448, 3.417, 12.306], [9.391, 1.949, 9.424], [10.166, 5.298, 6.618], [0.688, 7.744, 10.292], [6.963, 2.756, 8.776], [8.349, 3.196, 9.525], [1.36, 6.533, 13.73], [1.742, 6.793, 5.846], [4.464, 8.6, 10.75], [8.683, 5.002, 7.224], [6.009, 8.725, 11.274], [9.209, 4.461, 11.973], [2.499, 9.235, 13.161], [5.403, 3.307, 6.818], [3.148, 7.397, 8.023], [1.824, 9.548, 8.347], [3.17, 6.574, 6.618], [3.683, 3.306, 8.796], [4.172, 9.455, 9.413], [6.628, 6.168, 11.007], [4.803, 5.757, 14.708], [8.614, 7.887, 11.337], [3.717, 3.211, 10.463], [4.236, 7.005, 10.495], [0.199, 6.823, 6.368], [8.494, 9.266, 6.94], [4.538, 7.1, 5.889], [6.724, 8.22, 5.368], [8.995, 0.464, 11.495], [6.492, 2.585, 13.679], [7.877, 6.436, 7.002], [0.592, 8.653, 8.934], [2.208, 3.691, 10.907], [10.077, 9.801, 9.417], [9.029, 0.406, 9.919], [10.078, 7.162, 11.314], [7.065, 7.58, 11.774], [7.638, 0.006, 9.178], [3.283, 2.052, 16.518], [2.957, 5.723, 16.717], [3.407, 5.007, 6.869], [8.854, 4.558, 8.797], [9.896, 5.587, 11.032], [5.357, 8.448, 6.307], [6.852, 4.657, 15.798], [4.016, 9.436, 6.649], [4.17, 1.928, 11.28], [8.147, 7.855, 6.158], [7.968, 3.675, 6.538], [6.979, 1.038, 6.831], [7.304, 10.127, 7.651], [7.179, 1.303, 14.458], [5.229, 5.756, 10.267], [7.243, 8.505, 15.931], [4.506, 4.257, 7.785], [0.11, 7.644, 7.77], [5.345, 5.358, 8.698], [6.915, 7.285, 13.35], [3.329, 9.028, 8.097], [9.567, 7.525, 5.39], [6.842, 2.643, 7.166], [8.139, 3.603, 11.09], [8.806, 1.017, 14.332], [1.047, 9.827, 12.968], [0.001, 8.752, 17.89], [2.006, 2.36, 13.227], [2.515, 7.674, 13.772], [4.713, 4.437, 11.049], [1.598, 3.664, 12.397], [0.146, 7.219, 12.844], [6.093, 0.145, 14.195], [10.015, 3.124, 24.533], [3.049, 7.195, 18.038], [5.455, 6.793, 17.152], [10.013, 9.815, 23.008], [4.764, 8.697, 22.72], [6.966, 7.116, 19.78], [5.33, 6.104, 20.376], [4.763, 5.975, 22.521], [4.764, 3.445, 22.711], [6.512, 3.126, 24.53], [-0.05, 2.015, 20.139], [8.263, 8.7, 22.715], [4.856, 9.749, 20.109], [6.514, 4.564, 23.001], [10.016, 5.931, 24.473], [10.011, 0.682, 24.484], [6.624, 9.573, 20.948], [1.263, 8.695, 22.716], [0.737, 10.113, 18.472], [3.104, 4.39, 20.838], [1.263, 7.223, 24.104], [2.952, 9.96, 20.816], [1.242, 3.624, 20.355], [8.264, 3.45, 22.719], [5.801, 3.191, 17.849], [1.688, 1.764, 16.287], [9.941, 4.438, 20.88], [4.815, 4.864, 16.536], [4.771, 0.724, 22.524], [8.264, 5.977, 22.518], [3.011, 8.371, 24.535], [7.996, 1.684, 18.456], [0.878, 7.424, 18.276], [0.879, 4.657, 18.668], [4.284, 3.188, 19.521], [1.264, 1.976, 24.109], [7.074, 7.76, 17.733], [4.763, 7.224, 24.107], [9.644, 3.235, 16.474], [8.71, 6.509, 17.344], [10.016, 4.562, 23.001], [3.014, 5.928, 24.477], [1.268, 5.972, 22.519], [10.012, 8.372, 24.532], [3.014, 9.809, 23.006], [7.781, 3.536, 17.137], [6.513, 5.932, 24.476], [6.514, 8.373, 24.533], [8.265, 0.73, 22.524], [1.197, 0.41, 20.313], [1.266, 3.443, 22.715], [9.674, 7.068, 20.492], [3.015, 3.122, 24.532], [3.015, 4.561, 23.002], [8.263, 7.227, 24.103], [4.765, 1.978, 24.106], [3.016, 0.68, 24.476], [8.475, 8.552, 20.539], [1.26, 0.723, 22.526], [4.482, 5.22, 18.844], [7.217, 1.652, 16.097], [6.514, 9.815, 23.008], [6.104, 1.015, 17.764], [10.004, 9.834, 20.924], [3.896, 3.022, 15.318], [8.264, 1.977, 24.11], [5.141, 1.266, 19.568], [3.384, 8.558, 16.856], [6.518, 0.682, 24.484], [2.5, 2.048, 19.944], [6.191, 4.289, 20.781], [9.738, 5.79, 19.057], [6.376, 4.823, 13.606], [4.332, 0.874, 16.797], [3.46, 10.096, 14.114], [10.41, 1.09, 12.883], [3.272, 3.204, 17.719], [10.214, 9.02, 16.319], [4.956, 8.324, 15.091], [8.32, 4.359, 18.866], [1.264, 4.232, 16.273], [6.016, 9.555, 18.329], [8.957, 7.314, 14.968], [1.865, 5.108, 13.12], [4.337, 1.524, 13.437], [8.94, 8.868, 18.554], [8.576, 5.051, 13.307], [4.211, 7.786, 19.722], [0.611, 6.214, 15.11], [8.366, 2.796, 20.406], [3.36, 9.101, 11.784], [9.884, 0.944, 16.719]]}, "run_times": ["melt and quench of 2 cells with the learned potential PET-MAD, 64 runs (164 atoms): 2,555 to 6,030 s each on 4 vCPUs (AMD EPYC, Intel Xeon).", "r²SCAN relaxation, 128 runs (164 atoms): 91 to 1,056 s each on 16 vCPUs (AMD EPYC, Intel Xeon).", "HSE06 single point, 4 runs (164 atoms): 394 to 1,043 s each on 16 vCPUs (AMD EPYC, Intel Xeon)."]}